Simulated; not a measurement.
{"formula": "Na2CrCl4", "space_group": "P2_1/c", "property": "lattice thermal conductivity", "of": {"temperature_K": 600}, "method": {"name": "the phonons' Boltzmann equation with three-phonon, four-phonon and isotope scattering but none by spins, and wave-like tunnelling between branches, on forces from r²SCAN+U", "program": "The DFT code, phono3py 4.13 and FourPhonon 1.3, with our own scripts for the force constants", "known_error": "In our tests near 300 K, some in PBEsol, crystals that were too anharmonic for this method or had imaginary modes came out at 0.3 to 4 times the measured value."}, "notes": ["The forces are those of the antiferromagnetic state that was calculated, at 0 K. Heat that the spins carry is left out, and so is their scattering of phonons. That scattering would lower the lattice's part, above all where the spins are disordered. In our test at 300 K, MnF₂, MnO and MnTe, and NiO and Fe₂O₃ with a U, came out at 0.7 to 1.4 times their measured conductivities, but Cr₂O₃ at 3.4 times.", "An element's sites are numbered in the order in which the structure lists them.", "Wavevectors q are in the reciprocal axes of the conventional cell.", "The remaining notes are on the crystal's structure and ground state.", "In our tests on five chlorides and bromides, the gap in r²SCAN with a U was up to 1.5 eV too narrow.", "r²SCAN+U can choose the wrong magnetic order, or give one to a crystal that really has none."], "caution": "Some of these results are doubtful; see the notes after them.", "values": {"conductivity_W_per_m_K": null}, "structure": {"cell": {"a": 3.948, "b": 11.529, "c": 6.939, "beta": 92.33}, "sites": [["Na", "4e", 0.4845, 0.1816, 0.5941], ["Cr", "2a", 0, 0, 0], ["Cl", "4e", 0.0106, 0.6963, 0.6158], ["Cl", "4e", 0.44, 0.0473, 0.2421]], "relaxed_in": "r²SCAN+U (U = 1 eV on Cr)", "starting_structure": "a measured one from the Crystallography Open Database"}, "ground_state": {"method": "r²SCAN+U", "program": "dft", "energy_above_hull_meV_per_atom": 4, "magnetic_order": "antiferromagnetic"}, "notes_on_the_results": {"notes": ["The conductivity isn't settled, since in displacements as large as thermal motion's at 600 K the cubic forces are 35.2% of the harmonic ones, and we trust force constants of the lattice at rest only up to 30%. The fitted force constants give no imaginary phonon.", "Its phonons' widths are on average 22.1% of their frequencies, counting none as over 100%, where we trust this perturbation theory only up to 8%. Without four-phonon scattering, whose calculated rates are unsure once they are so high, the mean width would be 11.0%. The solution itself came to 0.53 W/(m K), as a mean over directions. That and the figures below may be far off, and count as no values. In our tests, crystals that were too anharmonic mostly came out at 0.4 to 0.9 times their measured conductivities, but CuI at 4 times. The force constants were fitted to the forces in 50 randomly displaced supercells, with Born charges found by perturbation theory with PBEsol+U, on the crystal as relaxed in that, with a U of 2.8 eV on Cr.", "By direction, the solution came to 0.53 W/(m K) along a, 0.55 along b and 0.51 along c, and its principal values are 0.38, 0.55 and 0.67. The lowest lies 41° from c.", "The heat capacity is 1.81 MJ/(m³ K). In displacements as large as classical thermal motion's, the cubic forces are 35% of the harmonic ones. The strongest bonds set that figure, which says little of a loosely held atom. Over all the modes, most of which carry little heat, the phonons' widths are on average 22.1% of their frequencies, and would be 11.0% without four-phonon scattering. Four-phonon collisions make 33% of the scattering of those that carry the heat.", "Half of the heat is carried by phonons below 43 cm⁻¹, and nine tenths below 173, in a spectrum that reaches 332 and whose widest gap runs from 257 to 275. Half is carried by free paths of over 2.0 nm, in modes that hold 1.2% of the heat capacity. Half is carried by phonons that are faster than 2.1 km/s, and half by those that live longer than 0.86 ps. These medians follow whichever modes still carry the heat, so more scattering can raise them.", "By frequency, in steps of 25 cm⁻¹ from zero, the shares of the heat are 26, 30, 17, 6, 4, 3, 4, 4 and 2%, with 4% above 225. By branch, counted from the lowest at each wavevector, the first 6 carry 20, 22, 20, 6, 5 and 2%, and the other 36 together 25%.", "These are the 8 modes with the largest shares of the heat on this mesh of 675 wavevectors, each with its number of equivalent wavevectors, its frequency, speed and lifetime, and their joint share: branch 3 at q = (1/15, 0, 0), ×2, 23 cm⁻¹, 4.0 km/s, 5.9 ps, 3.0%; branch 3 at q = (0, 1/5, 0), ×2, 23 cm⁻¹, 3.9 km/s, 4.9 ps, 2.5%; branch 3 at q = (1/15, 1/5, 0), ×4, 34 cm⁻¹, 4.1 km/s, 2.3 ps, 2.1%; branch 1 at q = (0, 1/5, 0), ×2, 13 cm⁻¹, 2.3 km/s, 12 ps, 2.0%; branch 2 at q = (1/15, 0, 0), ×2, 14 cm⁻¹, 2.5 km/s, 9.4 ps, 1.9%; branch 3 at q = (0, 1/5, 1/9), ×4, 34 cm⁻¹, 4.2 km/s, 1.6 ps, 1.5%; branch 2 at q = (0, 1/5, 0), ×2, 16 cm⁻¹, 2.6 km/s, 5.8 ps, 1.4%; branch 3 at q = (0, 0, 1/9), ×2, 23 cm⁻¹, 4.2 km/s, 2.5 ps, 1.3%. The modes nearest Γ also stand for the longer waves that the mesh misses, so their shares, and those of the lowest frequencies, depend on the mesh. The four-phonon rates are sampled at random, so the lifetime and share of a mode that is scattered mostly that way can be far off.", "It would be 26% higher without four-phonon scattering, the same with one isotope of each element, and the same by relaxation times, which treat every collision as resisting the flow. Tunnelling between modes gives 57% of it, or 0.30 W/(m K), which is left out of the shares of the heat above. Our own correction for the longest sound waves, which phono3py's mesh samples poorly, gives 5% of the conductivity. In grains of 100 nm, whose walls scatter every phonon, it is 0.52 W/(m K), or 98% as much. That includes 0.30 W/(m K) of tunnelling, which was calculated again with the walls' scattering added to the modes' widths. Of the heat in those grains, tunnelling aside, half is carried below 45 cm⁻¹ and nine tenths below 176, and the lowest three branches carry 59%. With tunnelling, the conductivity within such a grain is 0.52 W/(m K) along a, 0.53 along b and 0.50 along c. Tunnelling isn't calculated again for the mean values without four-phonon scattering and with one isotope of each element, but is held at 0.30 W/(m K).", "By the fitted force constants, the lowest optical mode at Γ is 59 cm⁻¹, with 68% of its kinetic energy on Cl (59% on Cl1) and 32% on Na; and the lowest mode of the waves that double the cell, at q = (0, 1/2, 0), is 32 cm⁻¹, with 58% of its kinetic energy on Cl (30% on Cl1 and 28% on Cl2), 22% on Cr and 20% on Na. Under 40 cm⁻¹ the fit can be off by tens of cm⁻¹, and can hide a weak instability. A mode can be low because its atoms are heavy, so these shares needn't show which atom is held most loosely.", "At 600 K its phonons are strongly damped. Heat then also shifts their frequencies, which is left out, and can change the value by a third or more.", "A separate calculation of its harmonic spectrum, by frozen waves, found no imaginary mode at its own wavevectors."]}, "run_times": {"this_property": ["Drawing of randomly displaced supercells: 2 s on 4 vCPUs (AMD EPYC).", "r²SCAN+U single point, 54 runs (spin-polarised): from 37 s (84 atoms, 4 k-points) to 3.1 min (140 atoms, 6 k-points) on 16 vCPUs (AMD EPYC), summing to 69 min.", "PBEsol+U single point, 2 runs (28 atoms, 18 k-points, spin-polarised): 22 to 24 s each on 4 vCPUs (AMD EPYC).", "PBEsol+U single point (28 atoms, 72 k-points, spin-polarised): 15 s on 16 vCPUs (AMD EPYC).", "PBEsol+U search for the lowest filling of the orbitals (28 atoms, 6 k-points, spin-polarised, light settings): 12 s on 4 vCPUs (AMD EPYC).", "PBEsol+U relaxation (28 atoms, 18 k-points, spin-polarised, 5 steps): 20 s on 16 vCPUs (AMD EPYC).", "PBEsol+U single point with band energies, 2 runs (28 atoms, 72 k-points, spin-polarised): 17 s (bands at 6 k-points) and 46 s (bands at 68 k-points) on 16 vCPUs (AMD EPYC).", "PBEsol+U DFPT permittivity and Born charges with their ground state (28 atoms, 24 k-points, further k-points of its own for the field's response, spin-polarised): 46 s on 16 vCPUs (AMD EPYC).", "phono3py and FourPhonon, phonon Boltzmann transport with three-phonon scattering and randomly sampled four-phonon processes, after a fit of force constants to given forces (14 atoms, 675 three-phonon q-points): 7.9 min on 16 vCPUs (AMD EPYC).", "Together these used 21 vCPU-hours."]}}